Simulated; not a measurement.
{"material": "amorphous B₀.₆Nb₀.₄O₁.₉ on InGaSb₂", "family": "amorphous insulators on silicon, germanium and other cubic channels", "design": {"channel": "InGaSb2", "host": "B", "guest": "Nb", "share": 0.4, "nitrogen": 0}, "what": "one periodic stack of amorphous B₀.₆Nb₀.₄O₁.₉ and InGaSb₂(001), with two interfaces", "formula": "Ga24In24Nb25B37O130Sb40", "method": "A stack is periodic, with two abrupt interfaces on InGaSb₂(001), and has no native oxide, interlayer, hydrogen or fixed charge. Both of the channel's faces end in Ga and In. The insulator has just enough extra anions to take the electrons of the faces' cut bonds. The channel is an unstrained, ordered cell of eight atoms, and not a random alloy. The insulator was melted and quenched between the faces by the learned potential PET-MAD, with every mass set to 25 u, under restraints that keep the channel whole, its back bonds free of anions, the anions apart and the film unpolarised. Then r²SCAN relaxed it for up to about eight steps at one k-point, with the channel's inner planes held, and lined up the two sides by the potentials at their atoms. The insulator's edges are medians over 6 cells of the glass alone, which PET-MAD quenched and r²SCAN relaxed. They are from PBE0 with 1/ε∞ of exact exchange, in one snapshot of PET-MAD's zero-point and 300 K vibrations. The channel's edges are HSE06's at r²SCAN's lattice, with the valence edge raised as spin–orbit coupling raises r²SCAN's. The code is our DFT code, but for the channel's lattice and spin–orbit shift and the glass's ε∞, which are VASP's.", "check_against_measurements": {"summary": "This method failed its check, against internal photoemission from one group on 12 channels and photoemission from seven groups on silicon. Between channels, a change in the insulator's conduction edge over the channel's valence edge was 0.68 eV off (root mean square), where 0.5 was allowed and predicting no change gives 0.70. A change of insulator was 0.69 eV off for electrons, against 0.64, and 0.87 for holes, against 0.92. Without silica, both were about twice as far off as predicting no change. Against internal photoemission, the conduction edges of insulators other than silica lay 0.5 eV too low on silicon, on average, and 0.5 eV too high on germanium. Barriers for holes were 0.7 eV too high on average, and Al₂O₃'s and HfO₂'s on silicon 0.9 to 2.3 eV too high. Nine of the alloy channels weren't compared, SiGe among them. The channel's gap, which the barrier for electrons subtracts, is unchecked, as are the density, the permittivity and the bonds.", "properties": {}}, "caveats": ["The potential feels no long-range field, and it sets where the ions near the interface end up, and so the interface's dipole. Melting eight pairs again in r²SCAN moved their mean barriers by up to 0.7 eV, and the standard errors leave that out.", "A stack has a gap if r²SCAN gives it over 0.3 eV at its one k-point. The others are averaged in, and the mean is unsound if they are the majority.", "By our own rule, a cell is partly crystallised if its cations' strongest Bragg peak is over half a perfect crystal's. Glassy ones have 0.15 to 0.4 of it, and some lie between.", "The hybrid's gaps of these glasses can miss those of real films by about 2 eV either way. Silica's is 9.9 eV against a measured 8.9 (Afanas'ev and Stesmans, 2000)."], "caution": "Some of these results are doubtful; see the notes after them.", "this_stack": {"electron_barrier_ev": 2.005, "hole_barrier_ev": 4.126, "r2scan_gap_at_one_k_point_ev": 1.036}, "mean_of_all_stacks": {"electron_barrier_ev": 1.807, "hole_barrier_ev": 4.324, "percent_with_a_gap": 90.0}, "partly_crystallised": false, "strongest_bragg_peak_of_the_cations": 0.118, "mean_atom_of_the_channel_faces": {"bonds_to_insulator_anions": 2.438, "bonds_to_insulator_cations": 0.0, "bonds_along_the_face": 0.0, "share_with_under_four_bonds": 0.0}, "largest_force_left_ev_angstrom": 0.169, "quench_ps": 14.4, "structure_from_learned_potential": {"lattice_angstrom": [[12.697, 0.0, 0.0], [0.0, 12.697, 0.0], [0.0, 0.0, 35.662]], "sites_fractional": [["Ga", 0.9536, 0.0157, 0.4487], ["In", 0.2489, 0.2185, 0.4452], ["Ga", 0.9987, 0.4871, 0.4357], ["In", 0.277, 0.7739, 0.4298], ["Ga", 0.4763, 0.9884, 0.4381], ["In", 0.7015, 0.2506, 0.4437], ["Ga", 0.5279, 0.6017, 0.45], ["In", 0.751, 0.7373, 0.4431], ["Sb", 0.1275, 0.3631, 0.3986], ["Sb", 0.3837, 0.1249, 0.3935], ["Sb", 0.099, 0.8892, 0.4045], ["Sb", 0.3947, 0.6251, 0.3935], ["Sb", 0.5925, 0.3972, 0.402], ["Sb", 0.867, 0.1443, 0.4007], ["Sb", 0.6174, 0.8721, 0.4009], ["Sb", 0.8921, 0.629, 0.3971], ["Ga", 0.0004, 0.2513, 0.3556], ["In", 0.2415, 0.9949, 0.356], ["Ga", 0.0057, 0.7582, 0.3559], ["In", 0.2488, 0.4961, 0.3548], ["Ga", 0.5086, 0.2577, 0.3557], ["In", 0.7496, 0.0018, 0.357], ["Ga", 0.5066, 0.7557, 0.3532], ["In", 0.7476, 0.4955, 0.3583], ["Sb", 0.1164, 0.125, 0.3115], ["Sb", 0.3836, 0.375, 0.3115], ["Sb", 0.1164, 0.625, 0.3115], ["Sb", 0.3836, 0.875, 0.3115], ["Sb", 0.6164, 0.125, 0.3115], ["Sb", 0.8836, 0.375, 0.3115], ["Sb", 0.6164, 0.625, 0.3115], ["Sb", 0.8836, 0.875, 0.3115], ["Ga", 0.0, 0.0, 0.267], ["In", 0.25, 0.25, 0.267], ["Ga", 0.0, 0.5, 0.267], ["In", 0.25, 0.75, 0.267], ["Ga", 0.5, 0.0, 0.267], ["In", 0.75, 0.25, 0.267], ["Ga", 0.5, 0.5, 0.267], ["In", 0.75, 0.75, 0.267], ["Sb", 0.1164, 0.375, 0.2225], ["Sb", 0.3836, 0.125, 0.2225], ["Sb", 0.1164, 0.875, 0.2225], ["Sb", 0.3836, 0.625, 0.2225], ["Sb", 0.6164, 0.375, 0.2225], ["Sb", 0.8836, 0.125, 0.2225], ["Sb", 0.6164, 0.875, 0.2225], ["Sb", 0.8836, 0.625, 0.2225], ["Ga", 0.0, 0.25, 0.178], ["In", 0.25, 0.0, 0.178], ["Ga", 0.0, 0.75, 0.178], ["In", 0.25, 0.5, 0.178], ["Ga", 0.5, 0.25, 0.178], ["In", 0.75, 0.0, 0.178], ["Ga", 0.5, 0.75, 0.178], ["In", 0.75, 0.5, 0.178], ["Sb", 0.1164, 0.125, 0.1335], ["Sb", 0.3836, 0.375, 0.1335], ["Sb", 0.1164, 0.625, 0.1335], ["Sb", 0.3836, 0.875, 0.1335], ["Sb", 0.6164, 0.125, 0.1335], ["Sb", 0.8836, 0.375, 0.1335], ["Sb", 0.6164, 0.625, 0.1335], ["Sb", 0.8836, 0.875, 0.1335], ["Ga", 0.9976, 0.0043, 0.0895], ["In", 0.2512, 0.2478, 0.087], ["Ga", 0.9968, 0.5049, 0.0913], ["In", 0.2561, 0.7417, 0.0889], ["Ga", 0.5014, 0.9966, 0.089], ["In", 0.757, 0.242, 0.0893], ["Ga", 0.4995, 0.498, 0.0928], ["In", 0.7434, 0.7543, 0.0894], ["Sb", 0.1214, 0.393, 0.0481], ["Sb", 0.387, 0.1148, 0.0433], ["Sb", 0.116, 0.8752, 0.0489], ["Sb", 0.4157, 0.6371, 0.0496], ["Sb", 0.616, 0.3725, 0.0512], ["Sb", 0.8983, 0.1355, 0.0422], ["Sb", 0.6074, 0.8684, 0.042], ["Sb", 0.8829, 0.6313, 0.0487], ["Ga", 0.0252, 0.2741, 0.9994], ["In", 0.2595, 0.975, 0.0011], ["Ga", 0.9865, 0.7679, 0.0052], ["In", 0.2785, 0.5125, 0.011], ["Ga", 0.4926, 0.2633, 0.0065], ["In", 0.7544, 0.9996, 0.0075], ["Ga", 0.5079, 0.7628, 0.9845], ["In", 0.7642, 0.4831, 0.0108], ["Nb", 0.9365, 0.3329, 0.7993], ["O", 0.1819, 0.1899, 0.7057], ["O", 0.6644, 0.6115, 0.4587], ["O", 0.4848, 0.4952, 0.4815], ["O", 0.3343, 0.4345, 0.8199], ["O", 0.756, 0.7861, 0.5861], ["O", 0.7431, 0.534, 0.9567], ["O", 0.8962, 0.2825, 0.507], ["O", 0.8659, 0.8212, 0.9157], ["O", 0.0835, 0.9123, 0.8976], ["O", 0.3852, 0.9781, 0.9248], ["O", 0.7472, 0.8058, 0.5004], ["O", 0.8288, 0.4098, 0.8061], ["O", 0.1635, 0.8852, 0.748], ["O", 0.2146, 0.9655, 0.6911], ["O", 0.3662, 0.4134, 0.6066], ["O", 0.1753, 0.0053, 0.8005], ["O", 0.098, 0.1687, 0.9246], ["B", 0.7291, 0.4744, 0.6566], ["B", 0.8024, 0.1871, 0.9092], ["O", 0.3679, 0.1595, 0.8121], ["Nb", 0.3954, 0.3036, 0.8042], ["O", 0.2765, 0.436, 0.5491], ["B", 0.0261, 0.9422, 0.8708], ["B", 0.887, 0.3807, 0.4907], ["O", 0.2891, 0.0993, 0.6325], ["O", 0.3635, 0.7841, 0.9926], ["O", 0.2581, 0.5138, 0.4765], ["O", 0.5423, 0.2699, 0.6088], ["O", 0.1195, 0.0121, 0.6149], ["O", 0.012, 0.3525, 0.8438], ["O", 0.5621, 0.1329, 0.5535], ["O", 0.3712, 0.9187, 0.7889], ["B", 0.9678, 0.1889, 0.6818], ["O", 0.2573, 0.0821, 0.4811], ["O", 0.0027, 0.8206, 0.6488], ["Nb", 0.6262, 0.6037, 0.9207], ["B", 0.2577, 0.5573, 0.554], ["O", 0.2047, 0.0439, 0.9527], ["O", 0.3872, 0.8483, 0.5357], ["O", 0.2001, 0.6964, 0.4792], ["B", 0.0769, 0.2997, 0.6358], ["Nb", 0.0337, 0.2156, 0.5133], ["O", 0.476, 0.3088, 0.8531], ["B", 0.9749, 0.7645, 0.5371], ["O", 0.0808, 0.3966, 0.6205], ["O", 0.0468, 0.7542, 0.5087], ["B", 0.0152, 0.726, 0.6661], ["O", 0.0945, 0.6583, 0.6536], ["O", 0.9725, 0.9735, 0.8432], ["B", 0.6526, 0.201, 0.9504], ["O", 0.7196, 0.9885, 0.5117], ["Nb", 0.016, 0.0969, 0.8071], ["B", 0.7546, 0.702, 0.8283], ["Nb", 0.6062, 0.0833, 0.5054], ["O", 0.7572, 0.9386, 0.9513], ["O", 0.6471, 0.6927, 0.8296], ["O", 0.0023, 0.2847, 0.6638], ["Nb", 0.2274, 0.1345, 0.5843], ["O", 0.6177, 0.1069, 0.4531], ["O", 0.4204, 0.4499, 0.7376], ["B", 0.2689, 0.5199, 0.818], ["B", 0.239, 0.9035, 0.7213], ["O", 0.7064, 0.7296, 0.9139], ["O", 0.1232, 0.1681, 0.9914], ["O", 0.1283, 0.5849, 0.9235], ["O", 0.2916, 0.038, 0.5536], ["O", 0.0195, 0.9936, 0.7677], ["O", 0.3573, 0.9023, 0.4543], ["B", 0.9384, 0.6005, 0.712], ["O", 0.7476, 0.5343, 0.8933], ["B", 0.9234, 0.3899, 0.9556], ["O", 0.4167, 0.5077, 0.6626], ["O", 0.6057, 0.4311, 0.7316], ["O", 0.2642, 0.4418, 0.9558], ["O", 0.8876, 0.8547, 0.983], ["O", 0.2205, 0.8461, 0.9582], ["Nb", 0.4613, 0.3767, 0.8989], ["O", 0.2015, 0.4208, 0.7198], ["O", 0.0174, 0.0973, 0.6751], ["O", 0.8943, 0.2163, 0.7073], ["O", 0.581, 0.7146, 0.5448], ["O", 0.4584, 0.7144, 0.4761], ["Nb", 0.9952, 0.9216, 0.6089], ["O", 0.7102, 0.5749, 0.7531], ["O", 0.5568, 0.6357, 0.9665], ["B", 0.7033, 0.4819, 0.5854], ["O", 0.134, 0.2713, 0.4844], ["O", 0.0515, 0.3878, 0.5407], ["O", 0.7208, 0.2463, 0.9248], ["O", 0.8963, 0.6003, 0.7468], ["O", 0.1916, 0.8729, 0.5024], ["B", 0.1271, 0.6494, 0.9543], ["O", 0.0104, 0.3289, 0.9499], ["B", 0.1761, 0.5814, 0.4889], ["B", 0.3521, 0.8395, 0.7649], ["O", 0.2792, 0.2949, 0.7701], ["Nb", 0.3121, 0.9668, 0.503], ["Nb", 0.8918, 0.3741, 0.7008], ["O", 0.0105, 0.3584, 0.7495], ["O", 0.9546, 0.6976, 0.6953], ["O", 0.5302, 0.8399, 0.9421], ["O", 0.2975, 0.2638, 0.5741], ["B", 0.1457, 0.7773, 0.4979], ["B", 0.698, 0.4941, 0.7259], ["Nb", 0.5831, 0.2856, 0.5543], ["Nb", 0.7401, 0.708, 0.5481], ["Nb", 0.0344, 0.2588, 0.8887], ["O", 0.5688, 0.2554, 0.9629], ["O", 0.2999, 0.8193, 0.8842], ["O", 0.5436, 0.8179, 0.8625], ["O", 0.2972, 0.637, 0.725], ["B", 0.5755, 0.7182, 0.8565], ["O", 0.8573, 0.9245, 0.4698], ["O", 0.7898, 0.4132, 0.7315], ["O", 0.9866, 0.8423, 0.5631], ["Nb", 0.3682, 0.4304, 0.4985], ["O", 0.3619, 0.3106, 0.4725], ["Nb", 0.1552, 0.2892, 0.7424], ["O", 0.8055, 0.395, 0.6583], ["O", 0.0666, 0.5464, 0.4793], ["O", 0.355, 0.604, 0.5416], ["Nb", 0.5098, 0.9218, 0.9001], ["O", 0.801, 0.081, 0.9107], ["B", 0.778, 0.9095, 0.4943], ["O", 0.1581, 0.3614, 0.8937], ["B", 0.1414, 0.129, 0.9564], ["B", 0.3141, 0.3692, 0.577], ["B", 0.793, 0.766, 0.8944], ["O", 0.5684, 0.45, 0.9187], ["O", 0.3727, 0.3014, 0.9329], ["O", 0.1671, 0.5807, 0.5303], ["O", 0.2276, 0.6639, 0.9718], ["O", 0.0059, 0.0904, 0.4889], ["O", 0.8966, 0.1823, 0.8033], ["O", 0.0668, 0.1542, 0.8546], ["O", 0.6741, 0.0978, 0.9615], ["O", 0.2461, 0.0326, 0.8684], ["O", 0.2291, 0.582, 0.5917], ["O", 0.1422, 0.2197, 0.6285], ["O", 0.6298, 0.0041, 0.9052], ["O", 0.0972, 0.1623, 0.5577], ["O", 0.5073, 0.3198, 0.7719], ["O", 0.0146, 0.5673, 0.5852], ["O", 0.8817, 0.38, 0.9909], ["Nb", 0.1687, 0.0835, 0.6637], ["B", 0.4924, 0.275, 0.6396], ["B", 0.8406, 0.8679, 0.9488], ["O", 0.4489, 0.9997, 0.8547], ["B", 0.3452, 0.4678, 0.638], ["O", 0.4689, 0.3567, 0.5384], ["O", 0.8995, 0.6874, 0.5372], ["B", 0.1216, 0.959, 0.7717], ["O", 0.3769, 0.3542, 0.997], ["Nb", 0.445, 0.72, 0.5269], ["Nb", 0.2153, 0.4892, 0.8984], ["O", 0.8964, 0.3928, 0.4532], ["O", 0.8881, 0.2374, 0.8945], ["O", 0.2608, 0.574, 0.7852], ["O", 0.6522, 0.2386, 0.5061], ["O", 0.8791, 0.47, 0.5132], ["O", 0.3671, 0.4865, 0.8937], ["O", 0.687, 0.4987, 0.6225], ["Nb", 0.3194, 0.5015, 0.7053], ["B", 0.7971, 0.5026, 0.9244], ["O", 0.7302, 0.5647, 0.5633], ["O", 0.9677, 0.5087, 0.6937], ["O", 0.8869, 0.9994, 0.6122], ["O", 0.8106, 0.7491, 0.8577], ["O", 0.4741, 0.0157, 0.4934], ["O", 0.0958, 0.203, 0.7825], ["O", 0.5375, 0.6382, 0.8797], ["O", 0.2441, 0.4793, 0.6534], ["B", 0.2745, 0.7639, 0.9729], ["B", 0.5174, 0.4015, 0.7454], ["Nb", 0.1168, 0.5423, 0.6222], ["B", 0.3004, 0.6525, 0.7635], ["Nb", 0.3325, 0.0216, 0.8261], ["B", 0.8021, 0.6149, 0.7657], ["O", 0.8116, 0.6712, 0.7985], ["O", 0.8897, 0.4492, 0.9263], ["O", 0.0378, 0.6852, 0.9679], ["O", 0.209, 0.5448, 0.8486], ["O", 0.3437, 0.7393, 0.7789], ["B", 0.7161, 0.0291, 0.9293], ["O", 0.3362, 0.8619, 0.727], ["Nb", 0.0089, 0.5173, 0.5334], ["O", 0.702, 0.5294, 0.6873], ["B", 0.3356, 0.3625, 0.9619], ["Nb", 0.2497, 0.928, 0.9079], ["O", 0.4441, 0.2807, 0.6704], ["O", 0.6864, 0.3846, 0.5689]]}, "structure_after_r2scan": {"lattice_angstrom": [[12.697, 0.0, 0.0], [0.0, 12.697, 0.0], [0.0, 0.0, 35.662]], "sites_fractional": [["Ga", 0.9469, 0.0115, 0.4496], ["In", 0.2442, 0.2224, 0.445], ["Ga", 0.998, 0.4899, 0.4364], ["In", 0.2704, 0.7798, 0.4308], ["Ga", 0.4772, 0.992, 0.4382], ["In", 0.7023, 0.2538, 0.4435], ["Ga", 0.524, 0.6049, 0.4487], ["In", 0.748, 0.74, 0.4442], ["Sb", 0.1252, 0.3655, 0.3989], ["Sb", 0.3842, 0.1297, 0.3947], ["Sb", 0.0952, 0.8915, 0.4043], ["Sb", 0.3889, 0.6335, 0.394], ["Sb", 0.5912, 0.3961, 0.401], ["Sb", 0.8667, 0.1471, 0.4019], ["Sb", 0.6167, 0.8744, 0.4014], ["Sb", 0.892, 0.6332, 0.3987], ["Ga", 0.0003, 0.252, 0.3554], ["In", 0.2433, 0.9977, 0.3568], ["Ga", 0.0052, 0.7575, 0.3555], ["In", 0.2497, 0.497, 0.3553], ["Ga", 0.5095, 0.2571, 0.3547], ["In", 0.7505, 0.0036, 0.3575], ["Ga", 0.5068, 0.7573, 0.3531], ["In", 0.7492, 0.4973, 0.3591], ["Sb", 0.1164, 0.125, 0.3115], ["Sb", 0.3836, 0.375, 0.3115], ["Sb", 0.1164, 0.625, 0.3115], ["Sb", 0.3836, 0.875, 0.3115], ["Sb", 0.6164, 0.125, 0.3115], ["Sb", 0.8836, 0.375, 0.3115], ["Sb", 0.6164, 0.625, 0.3115], ["Sb", 0.8836, 0.875, 0.3115], ["Ga", 0.0, 0.0, 0.267], ["In", 0.25, 0.25, 0.267], ["Ga", 0.0, 0.5, 0.267], ["In", 0.25, 0.75, 0.267], ["Ga", 0.5, 0.0, 0.267], ["In", 0.75, 0.25, 0.267], ["Ga", 0.5, 0.5, 0.267], ["In", 0.75, 0.75, 0.267], ["Sb", 0.1164, 0.375, 0.2225], ["Sb", 0.3836, 0.125, 0.2225], ["Sb", 0.1164, 0.875, 0.2225], ["Sb", 0.3836, 0.625, 0.2225], ["Sb", 0.6164, 0.375, 0.2225], ["Sb", 0.8836, 0.125, 0.2225], ["Sb", 0.6164, 0.875, 0.2225], ["Sb", 0.8836, 0.625, 0.2225], ["Ga", 0.0, 0.25, 0.178], ["In", 0.25, 0.0, 0.178], ["Ga", 0.0, 0.75, 0.178], ["In", 0.25, 0.5, 0.178], ["Ga", 0.5, 0.25, 0.178], ["In", 0.75, 0.0, 0.178], ["Ga", 0.5, 0.75, 0.178], ["In", 0.75, 0.5, 0.178], ["Sb", 0.1164, 0.125, 0.1335], ["Sb", 0.3836, 0.375, 0.1335], ["Sb", 0.1164, 0.625, 0.1335], ["Sb", 0.3836, 0.875, 0.1335], ["Sb", 0.6164, 0.125, 0.1335], ["Sb", 0.8836, 0.375, 0.1335], ["Sb", 0.6164, 0.625, 0.1335], ["Sb", 0.8836, 0.875, 0.1335], ["Ga", 0.9982, 0.0027, 0.0895], ["In", 0.2542, 0.2467, 0.0874], ["Ga", 0.999, 0.5022, 0.0912], ["In", 0.2588, 0.7406, 0.0891], ["Ga", 0.5017, 0.9958, 0.0886], ["In", 0.7558, 0.2433, 0.0888], ["Ga", 0.5021, 0.4942, 0.0923], ["In", 0.7452, 0.7525, 0.0891], ["Sb", 0.1187, 0.3852, 0.047], ["Sb", 0.3883, 0.1154, 0.0413], ["Sb", 0.1115, 0.8695, 0.0477], ["Sb", 0.418, 0.6333, 0.0491], ["Sb", 0.6198, 0.3722, 0.0466], ["Sb", 0.8966, 0.1334, 0.0414], ["Sb", 0.6071, 0.8652, 0.0408], ["Sb", 0.8846, 0.6284, 0.0475], ["Ga", 0.0212, 0.2644, 0.998], ["In", 0.2363, 0.9956, 0.0032], ["Ga", 0.9815, 0.7649, 0.0028], ["In", 0.2715, 0.5127, 0.0134], ["Ga", 0.4924, 0.2629, 0.0027], ["In", 0.7552, 0.9962, 0.0079], ["Ga", 0.5226, 0.758, 0.9821], ["In", 0.7712, 0.4821, 0.0072], ["Nb", 0.937, 0.3141, 0.7978], ["O", 0.1993, 0.1955, 0.7085], ["O", 0.6627, 0.6075, 0.4523], ["O", 0.4818, 0.4964, 0.4795], ["O", 0.3659, 0.4515, 0.8216], ["O", 0.7496, 0.8081, 0.5893], ["O", 0.7568, 0.53, 0.9523], ["O", 0.8903, 0.2864, 0.5084], ["O", 0.8692, 0.8338, 0.9142], ["O", 0.1062, 0.8798, 0.8988], ["O", 0.3956, 0.9954, 0.9234], ["O", 0.7361, 0.8077, 0.5023], ["O", 0.8232, 0.3824, 0.8024], ["O", 0.1607, 0.8841, 0.7445], ["O", 0.2179, 0.9722, 0.69], ["O", 0.3397, 0.4051, 0.6123], ["O", 0.1754, 0.0039, 0.7972], ["O", 0.0786, 0.1478, 0.9205], ["B", 0.7148, 0.4752, 0.6593], ["B", 0.8009, 0.189, 0.9049], ["O", 0.3565, 0.1623, 0.8116], ["Nb", 0.3932, 0.307, 0.8106], ["O", 0.2777, 0.4431, 0.5511], ["B", 0.0455, 0.9218, 0.8755], ["B", 0.8863, 0.385, 0.4919], ["O", 0.2957, 0.1073, 0.6324], ["O", 0.3792, 0.7528, 0.9863], ["O", 0.2576, 0.5168, 0.4771], ["O", 0.5487, 0.2798, 0.6078], ["O", 0.1257, 0.0255, 0.6155], ["O", 0.0091, 0.3487, 0.8413], ["O", 0.5592, 0.1421, 0.5525], ["O", 0.3769, 0.9294, 0.7842], ["B", 0.977, 0.2037, 0.6806], ["O", 0.2538, 0.082, 0.4792], ["O", 0.9851, 0.8476, 0.6507], ["Nb", 0.6378, 0.5987, 0.9171], ["B", 0.2584, 0.5626, 0.5548], ["O", 0.2058, 0.0406, 0.9485], ["O", 0.3864, 0.8518, 0.5349], ["O", 0.1963, 0.6989, 0.4797], ["B", 0.0915, 0.3149, 0.6367], ["Nb", 0.0231, 0.2106, 0.5143], ["O", 0.468, 0.2952, 0.8592], ["B", 0.9761, 0.7776, 0.5411], ["O", 0.1013, 0.4117, 0.6219], ["O", 0.0497, 0.7545, 0.5139], ["B", 0.0062, 0.7498, 0.6642], ["O", 0.0862, 0.6904, 0.6481], ["O", 0.9899, 0.9663, 0.8505], ["B", 0.6476, 0.2054, 0.9435], ["O", 0.718, 0.9931, 0.5113], ["Nb", 0.0193, 0.0787, 0.8108], ["B", 0.7702, 0.7085, 0.8268], ["Nb", 0.6042, 0.0892, 0.5054], ["O", 0.756, 0.9464, 0.9505], ["O", 0.664, 0.6956, 0.8279], ["O", 0.0123, 0.3005, 0.6632], ["Nb", 0.2245, 0.1362, 0.5841], ["O", 0.6146, 0.1123, 0.4532], ["O", 0.4372, 0.4612, 0.7406], ["B", 0.2891, 0.5275, 0.8217], ["B", 0.2395, 0.9057, 0.7191], ["O", 0.7199, 0.7261, 0.911], ["O", 0.1174, 0.1558, 0.987], ["O", 0.1342, 0.5823, 0.9236], ["O", 0.2903, 0.0436, 0.5525], ["O", 0.0128, 0.9727, 0.7721], ["O", 0.3585, 0.904, 0.4543], ["B", 0.9485, 0.6117, 0.7098], ["O", 0.7591, 0.53, 0.8889], ["B", 0.9308, 0.3835, 0.9519], ["O", 0.4187, 0.4811, 0.6662], ["O", 0.6232, 0.428, 0.7488], ["O", 0.2533, 0.4354, 0.9586], ["O", 0.8832, 0.8578, 0.9822], ["O", 0.2378, 0.8483, 0.9607], ["Nb", 0.4723, 0.3531, 0.9071], ["O", 0.2188, 0.411, 0.7199], ["O", 0.0273, 0.1127, 0.6748], ["O", 0.8985, 0.2318, 0.7042], ["O", 0.58, 0.7157, 0.548], ["O", 0.4649, 0.7173, 0.4775], ["Nb", 0.9969, 0.9444, 0.6095], ["O", 0.722, 0.587, 0.7517], ["O", 0.5788, 0.6351, 0.9638], ["B", 0.6995, 0.4907, 0.5886], ["O", 0.1178, 0.2609, 0.4825], ["O", 0.0537, 0.3858, 0.5413], ["O", 0.7161, 0.2497, 0.918], ["O", 0.9082, 0.6046, 0.7447], ["O", 0.1901, 0.8758, 0.5018], ["B", 0.1244, 0.6497, 0.9536], ["O", 0.0156, 0.3185, 0.9471], ["B", 0.1751, 0.583, 0.4897], ["B", 0.3577, 0.8453, 0.7622], ["O", 0.255, 0.317, 0.7845], ["Nb", 0.3108, 0.9701, 0.5023], ["Nb", 0.9013, 0.3897, 0.6992], ["O", 0.0173, 0.3623, 0.7504], ["O", 0.9508, 0.7098, 0.6934], ["O", 0.539, 0.8411, 0.9404], ["O", 0.2914, 0.2663, 0.5713], ["B", 0.145, 0.779, 0.4998], ["B", 0.6994, 0.4942, 0.7305], ["Nb", 0.5856, 0.2951, 0.554], ["Nb", 0.7383, 0.7213, 0.5535], ["Nb", 0.0355, 0.2561, 0.8868], ["O", 0.5561, 0.26, 0.9525], ["O", 0.3513, 0.8204, 0.8918], ["O", 0.5579, 0.8213, 0.8594], ["O", 0.2995, 0.6386, 0.7278], ["B", 0.5896, 0.7214, 0.8542], ["O", 0.8472, 0.9178, 0.4684], ["O", 0.8005, 0.4261, 0.7306], ["O", 0.993, 0.8592, 0.5653], ["Nb", 0.3677, 0.434, 0.4996], ["O", 0.3526, 0.3124, 0.4752], ["Nb", 0.1561, 0.2881, 0.7479], ["O", 0.8104, 0.4179, 0.659], ["O", 0.0665, 0.5467, 0.4802], ["O", 0.3549, 0.6087, 0.5414], ["Nb", 0.5117, 0.9171, 0.8982], ["O", 0.7993, 0.0839, 0.9084], ["B", 0.7701, 0.9096, 0.4947], ["O", 0.1584, 0.3546, 0.8924], ["B", 0.1325, 0.1181, 0.9514], ["B", 0.3017, 0.3706, 0.579], ["B", 0.8032, 0.7709, 0.8927], ["O", 0.5734, 0.4505, 0.9153], ["O", 0.3588, 0.2905, 0.937], ["O", 0.167, 0.5823, 0.531], ["O", 0.2189, 0.6648, 0.9743], ["O", 0.9895, 0.0837, 0.4921], ["O", 0.9004, 0.1629, 0.8056], ["O", 0.0839, 0.1592, 0.8505], ["O", 0.6683, 0.1073, 0.9579], ["O", 0.2459, 0.0068, 0.8658], ["O", 0.2284, 0.5939, 0.5918], ["O", 0.1535, 0.2325, 0.6296], ["O", 0.6299, 0.0039, 0.9029], ["O", 0.0931, 0.1631, 0.5586], ["O", 0.4959, 0.3161, 0.7749], ["O", 0.0151, 0.5696, 0.5859], ["O", 0.8866, 0.375, 0.9867], ["Nb", 0.183, 0.0999, 0.6661], ["B", 0.5082, 0.2666, 0.6408], ["B", 0.8392, 0.8753, 0.9478], ["O", 0.4524, 0.0021, 0.8519], ["B", 0.3368, 0.4698, 0.642], ["O", 0.4709, 0.3656, 0.5389], ["O", 0.8935, 0.7101, 0.5415], ["B", 0.1189, 0.9504, 0.7705], ["O", 0.378, 0.3587, 0.9983], ["Nb", 0.4463, 0.7239, 0.5279], ["Nb", 0.2221, 0.4798, 0.9017], ["O", 0.8967, 0.3957, 0.4544], ["O", 0.8877, 0.2367, 0.8899], ["O", 0.2719, 0.5844, 0.79], ["O", 0.652, 0.2452, 0.5055], ["O", 0.8816, 0.4751, 0.5143], ["O", 0.3721, 0.4627, 0.8998], ["O", 0.669, 0.4925, 0.6254], ["Nb", 0.3273, 0.502, 0.7095], ["B", 0.8096, 0.4984, 0.9199], ["O", 0.7377, 0.579, 0.5721], ["O", 0.9846, 0.5224, 0.691], ["O", 0.8945, 0.0304, 0.6074], ["O", 0.8256, 0.7561, 0.8559], ["O", 0.4719, 0.0218, 0.4932], ["O", 0.0851, 0.1865, 0.7767], ["O", 0.5498, 0.6415, 0.8769], ["O", 0.2475, 0.5186, 0.6572], ["B", 0.2817, 0.7569, 0.973], ["B", 0.5244, 0.4049, 0.7528], ["Nb", 0.1182, 0.5625, 0.6238], ["B", 0.3084, 0.6585, 0.7658], ["Nb", 0.3357, 0.0202, 0.8244], ["B", 0.8154, 0.6235, 0.7642], ["O", 0.8289, 0.6793, 0.7967], ["O", 0.9019, 0.4435, 0.9219], ["O", 0.0322, 0.6892, 0.9633], ["O", 0.2267, 0.5394, 0.8525], ["O", 0.3533, 0.748, 0.7788], ["B", 0.7129, 0.0336, 0.9273], ["O", 0.3359, 0.8625, 0.7245], ["Nb", 0.0131, 0.5155, 0.5349], ["O", 0.6732, 0.5113, 0.6913], ["B", 0.3266, 0.3574, 0.9647], ["Nb", 0.2713, 0.9227, 0.9105], ["O", 0.4704, 0.2561, 0.6723], ["O", 0.6856, 0.4003, 0.5673]]}, "definitions": "The barrier for holes is the channel's valence edge less the insulator's, and that for electrons is the insulator's conduction edge less the channel's. By our own rule, the glass's valence edge passes over one filled level for every 20 anions, which in oxides usually puts it 0.2 to 0.7 eV under the highest, and with nitrogen can put it further. Its conduction edge passes over up to as many empty levels that are spread over fewer than ten atoms.", "notes_on_the_results": {"caveats": ["The channel has next to no gap in this calculation, and any that the real one has would lower the barrier for electrons."]}, "run_times": ["r²SCAN and HSE06 on the channel's crystal in our DFT code (8 atoms): 296 s on 16 vCPUs (Intel Xeon).", "melt, quench and vibrations of the glass with PET-MAD, 6 runs (116 atoms): 2,376 to 4,167 s each on 4 vCPUs (AMD EPYC).", "r²SCAN relaxation of the glass in our DFT code, 6 runs (116 atoms): 283 to 1,138 s each on 16 vCPUs (AMD EPYC, Intel Xeon).", "levels of the glass in our DFT code, once with HSE06 and twice with dielectric-dependent PBE0, 6 runs (116 atoms): 295 to 1,042 s each on 16 vCPUs (AMD EPYC, Intel Xeon).", "melt and quench of the insulator on the channel with PET-MAD, 10 runs (280 atoms): 1,260 to 12,471 s each on 16 vCPUs (AMD EPYC).", "r²SCAN relaxation of the stack in our DFT code, 10 runs (280 atoms): 520 to 901 s each on 16 vCPUs (AMD EPYC, Intel Xeon)."]}